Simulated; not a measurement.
{"formula": "Mg5Au4Zn", "space_group": "P4/mmm", "property": "Mössbauer parameters", "of": {"nucleus": "197Au"}, "method": {"name": "r²SCAN", "program": "dft", "known_error": "Those of linear gold(I) were 11 to 38% too small, and those of square-planar gold(III) up to 1.9 mm/s off, most of all where the measured one is near zero."}, "notes": ["Spin–orbit coupling is left out, which can move the gradients at and beside Au. In our tests it moved some heavy elements' by next to nothing, and Bi's in Bi₂Se₃ by over half.", "The line was fitted to shifts from −1.47 to +2.45 mm/s, so one outside that range may be further off."], "caution": "Some of these results are doubtful; see the notes after them.", "structure": {"cell": {"a": 3.298, "c": 16.052}, "sites": [["Mg", "1a", 0, 0, 0], ["Mg", "2g", 0, 0, 0.2004], ["Mg", "2g", 0, 0, 0.3983], ["Au", "2h", 0.5, 0.5, 0.1009], ["Au", "2h", 0.5, 0.5, 0.3025], ["Zn", "1d", 0.5, 0.5, 0.5]], "relaxed_in": "r²SCAN", "starting_structure": "a calculated one from the Alexandria database"}, "values": {"sites": {"Au1": {"isomer_shift_mm_per_s": null, "quadrupole_splitting_mm_per_s": -0.15, "Vzz_1e21_V_per_m2": -1.44, "asymmetry": 0, "Vzz_axis": "along c"}, "Au2": {"isomer_shift_mm_per_s": null, "quadrupole_splitting_mm_per_s": -0.26, "Vzz_1e21_V_per_m2": -2.45, "asymmetry": 0, "Vzz_axis": "along c"}}}, "ground_state": {"method": "r²SCAN", "program": "dft", "energy_above_hull_meV_per_atom": 23, "magnetic_order": "none"}, "notes_on_the_results": {"notes": ["The parameters are for atoms at rest. Velocities are for the γ ray of 77.3 keV. The splitting has the sign of eQVzz, for the ground level's tabulated quadrupole moment Q of +547 mb (Stone, IAEA, INDC(NDS)-0833, 2021). A site's number counts its element's sites in the structure's order.", "At Au1 the isomer shift comes out as +4.33 mm/s.", "At Au1, a coarser mesh of k-points changes the quadrupole splitting by 0.01 mm/s.", "At Au2 the isomer shift comes out as +4.46 mm/s.", "By Löwdin's projections in the DFT code, Au1's d orbitals hold 9.83 electrons, and dxy + dx²−y² − (dxz + dyz)/2 − dz² is 0.00, with z along the axis of Vzz; Au2's d orbitals hold 9.83 electrons, and dxy + dx²−y² − (dxz + dyz)/2 − dz² is 0.00, with z along the axis of Vzz. These counts move charge from anions to cations, so they compare only between sites with like neighbours, and to about 0.03 electron. A positive imbalance makes Vzz more positive, but uneven p orbitals, which aren't counted, often outweigh it.", "The isomer shift is against a source in Pt, from the density at the nucleus by a straight line that is fitted to the measured shifts of 12 sites. It misses those by nearly a fifth of their range, so the shift isn't given as a value."]}, "run_times": {"this_property": ["r²SCAN single point with electric field gradients (10 atoms, 2,352 k-points): 75 s on 4 vCPUs (Intel Xeon).", "r²SCAN single point with electric field gradients on a coarser k-mesh as a check (10 atoms, 1,176 k-points): 52 s on 4 vCPUs (Intel Xeon).", "r²SCAN single point (10 atoms, 484 k-points): 24 s on 4 vCPUs (AMD EPYC).", "Together these used 10 vCPU-minutes."]}}